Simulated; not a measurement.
{"step": "CH2C(C)O* → CHC(C)O* + H*", "face": "Mo(110)", "about": "Part of a network of reactions for the thermal atomic layer deposition of Mo on itself. The slab was cut from the crystal at rev-vdW-DF2's lattice (a = 3.149 Å), and is 6.7 Å thick, with its lowest 50% of atoms held. In rev-vdW-DF2's tests of this slab with Cl, CO and an adatom, a finer k-mesh than the energies' moved an energy of adsorption by up to 0.03 eV (1.5%), a wider cell (where the site was the same) by 0.02 eV (0.8%), and more held layers by 0.02 eV (0.9%), where the percentages are of those energies' mean size. ", "method": "Plane-wave PAW DFT in our DFT code. rev-vdW-DF2 made the structures and vibrations, from starts that learned potentials proposed, and r²SCAN+rVV10, optB88-vdW and RPBE are single points on those structures. optB88-vdW is close kin to rev-vdW-DF2, so their agreement shows little, and RPBE has no dispersion, so it binds large fragments too weakly. A star marks what is adsorbed. Each fragment is alone in its cell on a clean face, where a film that grows is crowded and rough. Energies are electronic, with no zero-point energy unless they say so. The slab is Mo64, with its lowest 32 atoms held, in a cell of 1.12 nm² by 22.5 Å, with a dipole correction. Its k-mesh is 2×2 shifted for structures and 3×3 for energies, which are extrapolated from a Gaussian smearing of 0.2 eV. Each energy had a search for lower electronic states. rev-vdW-DF2's also tested for a magnet, and the other methods have spin only where it found one. Wavenumbers are with the slab held still, so by the reduced mass the stretch of a bond to one of its atoms is too low, by up to about half where that atom is much the lighter. Reactants and products are each at their lowest found, and apart, from runs that aren't among those timed here. Atoms count as bonded within 1.22 times the sum of their covalent radii plus 0.1 Å, and hollows of different stacking aren't told apart.", "search": "The learned potential PET-MAD began 18 scans and 40 guesses with the bonds half made, and refined the lowest, which it also tried at 24 other places. Another learned potential climbed from 32 copies of the lowest tops. DFT tried 4 of the lowest paths, and a lower one may exist. Moves between sites and conformers are taken to be faster than the step. One calculator jumped between all these structures, which is the likely cause of any warning on its trajectory's energy.", "known_errors": ["Against 15 barriers of small molecules on Ru, Rh, Ir and NiAl, derived from measurements (three are those of functionals that match molecular beams, one of them RPBE), the mean absolute error was 0.41 eV (46% of the mean size) in rev-vdW-DF2, 0.50 (55%) in r²SCAN+rVV10, 0.35 (39%) in optB88-vdW and 0.16 (18%) in RPBE. On average rev-vdW-DF2 put the 7 from the gas 0.56 eV (77%) too low, the 5 splittings on the surface 0.29 eV (31%) too low and the 3 recombinations 0.28 eV (22%) too high. In rev-vdW-DF2, 29 differences between them of over 0.2 eV (0.87 on average) were 58% off, and 86% had the right sign. So rev-vdW-DF2 missed our pass mark (0.2 eV and 25%, with differences under 50% off and 85% right in sign). RPBE met it. Trends between faces are barely tested. No measured case had a halogen, a precursor or a large ligand, or was on Mo or a silicide.", "A random 162 steps were searched again on PET-MAD alone, about three times as hard and from another seed. In rev-vdW-DF2 its top was over 0.1 eV lower (about 14% of a typical barrier) in 24, and that much higher in 11. Only 10 of the lower ones were converged saddles that lead to the products, and those were at most 0.5 eV lower.", "As a test of the program alone, VASP made r²SCAN+rVV10 single points on the same structures for 1099 steps of smaller fragments without spin. Its barriers differed from our DFT code's by a mean 0.004 eV (0.6% of their mean size), and by at most 0.03."], "outcome": "The top is a saddle that was converged on DFT's forces, with a negative curvature along its mode. DFT relaxations from its two sides gave the structures before and after it. Those could stop at 0.05 eV/Å, so either may be a shelf and no true minimum.", "top_above_the_reactants_eV": {"rev-vdW-DF2": 1.0, "r²SCAN+rVV10": 1.05, "optB88-vdW": 1.1, "RPBE": 1.14, "range": "0.14 eV, 13% of their mean size (0.10 eV without RPBE)"}, "reaction_energy_eV": {"rev-vdW-DF2": 0.09, "r²SCAN+rVV10": 0.02, "optB88-vdW": 0.2, "RPBE": 0.22, "range": "0.20 eV, 151% of their mean size (0.18 eV without RPBE)", "signs": "too near zero to tell"}, "rates": {"about": "By transition-state theory, at kT/h over the highest in free energy of the top and the two sides, with no tunnelling, diffusion or count of equivalent paths. Where two fragments meet, a constant is per site, and is to be multiplied by both coverages. The adsorbate's atoms vibrate harmonically on a rigid slab, with imaginary modes and those under 50 cm⁻¹ raised to that, which understates the entropy of what is loosely bound.", "°C": [200, 300, 400], "forward": {"rev-vdW-DF2_zero_point_change_to_the_top_eV": -0.19, "rev-vdW-DF2_prefactor_over_the_top_at_300_°C_per_s": "5.3e+12", "log10_rate_constant_per_s": {"rev-vdW-DF2": [4.0, 5.5, 6.7], "r²SCAN+rVV10": [3.5, 5.2, 6.3], "optB88-vdW": [2.9, 4.6, 5.9], "RPBE": [2.5, 4.4, 5.7], "range": [1.5, 1.1, 1.0], "range_without_RPBE": [1.1, 0.9, 0.8]}}, "backward": {"rev-vdW-DF2_zero_point_change_to_the_top_eV": 0.0, "rev-vdW-DF2_prefactor_over_the_top_at_300_°C_per_s": "8.7e+12", "log10_rate_constant_per_s": {"rev-vdW-DF2": [3.2, 4.9, 6.1], "r²SCAN+rVV10": [2.0, 3.9, 5.3], "optB88-vdW": [3.2, 5.0, 6.2], "RPBE": [3.1, 4.9, 6.1], "range": [1.2, 1.1, 0.9], "range_without_RPBE": [1.2, 1.1, 0.9]}}}, "in_rev-vdW-DF2": {"apart": {"CH2C(C)O*": "C to 3 Mo; C to 1 Mo (×2); O to 2 Mo", "CHC(C)O*": "C to 3 Mo (×3); O to 2 Mo", "H*": "H to 3 Mo"}, "along_the_path": {"before": {"eV_against_the_top_on_the_structures_mesh": -0.93, "parting_C3–H4_Å": 1.1, "bonded": "C to 3 Mo; C to 2 Mo; C to 1 Mo; O to 2 Mo"}, "top": {"eV_against_the_top_on_the_structures_mesh": 0.0, "parting_C3–H4_Å": 1.67, "bonded": "C to 3 Mo; C to 2 Mo (×2); H to 2 Mo; O to 2 Mo"}, "after": {"eV_against_the_top_on_the_structures_mesh": -0.7, "parting_C3–H4_Å": 2.77, "bonded": "C to 3 Mo; C to 2 Mo (×2); H to 3 Mo; O to 2 Mo"}}, "at_the_top": {"bonds_to_the_slab_Å": {"C1–Mo(s)": [2.06, 2.18, 2.31], "C2–Mo(s)": [2.26, 2.56], "C3–Mo(s)": [2.18, 2.26], "H4–Mo(s)": [1.85, 2.14], "O6–Mo(s)": [2.12, 2.19]}, "own_bonds_Å": {"C1–C2": 1.43, "C2–C3": 1.47, "C3–H5": 1.1, "C2–O6": 1.4}, "bader_charge_e": -2.03, "bader_charges_e": {"C1": -0.78, "C2": 0.37, "C3": -0.45, "H4": -0.18, "H5": 0.07, "O6": -1.05}, "work_function_eV": {"clean": 4.84, "with_it": 4.82}, "d_band_centre_of_the_bonded_atoms_when_clean_eV": -0.21, "largest_move_of_a_slab_atom_Å": 0.18, "wavenumbers_cm-1": "1045i 180 266 300 383 459 492 516 588 618 640 816 826 980 1051 1210 1456 3018", "structure_Å": "C1 0.00 0.00 1.41; C2 -0.19 1.35 1.82; C3 -1.49 2.04 1.79; H4 -0.89 3.58 1.56; H5 -2.20 1.89 2.61; O6 0.97 2.14 1.70; Mo(s) 1.66 0.94 0.10; Mo(s) -0.26 -1.61 0.15; Mo(s) -1.36 0.88 -0.05; Mo(s) -2.10 3.48 0.16; Mo(s) 0.63 3.54 0.06"}}, "run_times": ["a search for a fragment's poses with the learned potential PET-MAD (70 atoms): 301 s on 16 vCPUs (AMD EPYC).", "a search for a step's saddles with the learned potential PET-MAD (70 atoms): 483 s on 16 vCPUs (AMD EPYC).", "rev-vdW-DF2 search for a saddle and its ends in our DFT code, with the learned potential PET-MAD choosing the steps, 2 runs (70 atoms): 442 to 924 s each on 16 vCPUs (AMD EPYC).", "rev-vdW-DF2 relaxation of a slab in our DFT code (64 atoms): 29 s on 16 vCPUs (AMD EPYC).", "rev-vdW-DF2 single point on a slab in our DFT code, with a search for lower electronic states, 3 runs (64 to 70 atoms): 19 to 382 s each on 16 vCPUs (AMD EPYC).", "r²SCAN+rVV10 single point on a slab in our DFT code, with a search for lower electronic states, 2 runs (64 to 70 atoms): 123 to 228 s each on 16 vCPUs (AMD EPYC).", "optB88-vdW single point on a slab in our DFT code, with a search for lower electronic states, 2 runs (64 to 70 atoms): 37 to 81 s each on 16 vCPUs (AMD EPYC).", "RPBE single point on a slab in our DFT code, with a search for lower electronic states, 2 runs (64 to 70 atoms): 32 to 63 s each on 16 vCPUs (AMD EPYC).", "searches for saddles and their ends with a learned potential, and not DFT (70 atoms): 15 s on one shared H100.", "rev-vdW-DF2 force constants of an adsorbate by finite differences in our DFT code (70 atoms): 864 s on 16 vCPUs (AMD EPYC)."]}